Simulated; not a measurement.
{"formula": "Ra(IO3)2", "space_group": "C2/c", "property": "refractive index and optical absorption", "method": {"name": "r²SCAN by independent particles, moved to HSE06's gap, without excitons, local fields, phonons or spin–orbit coupling", "program": "dft", "known_error": "In our tests on 54 crystals with direct gaps over 1.2 eV, it missed the refractive index measured below the gap by 3% on average, while Abbe numbers were about a quarter too high, and absorption near the edge was often only half the measured."}, "notes": ["Local fields, which are strong in a molecule or a molecular ion, would lower the index most along its bonds, and can halve the birefringence. If p, d or f levels of I form a band edge, spin–orbit coupling mixes them, which can brighten a weak or forbidden transition, though not one that parity forbids, and can shrink the spread between polarisations.", "Coordinates of k are in the reciprocal axes of the conventional cell.", "The remaining notes are on the crystal's structure and ground state.", "Rough estimates, from structures that learned potentials relaxed, put some other structures of this formula higher, and DFT didn't calculate them.", "Nearly all the compounds of Ra from which the hull is built are copies of like elements' compounds, so a missing competing phase is likelier than usual.", "The gap in r²SCAN is typically 20 to 30% too narrow, by our tests."], "caution": "Some of these results are doubtful; see the notes after them.", "values": {"refractive_index_at_long_wavelengths": 1.85, "electronic_permittivity": 3.42, "refractive_index_at_589_nm": 1.89, "refractive_index_at_589_nm_by_polarisation": {"along b": 1.83, "at 16° from c": 1.87, "at 55° from a": 1.96}, "birefringence_at_long_wavelengths": 0.121, "birefringence_at_589_nm": 0.133, "abbe_number": 31, "onset_of_direct_absorption_at_1_per_μm_eV": 5.18, "onset_above_band_gap_eV": 0.09, "onset_of_direct_absorption_at_10_per_μm_eV": 5.26, "direct_absorption_at_589_nm_per_μm": 0, "efficiency_of_an_ideal_solar_cell_0.5_μm_thick_by_direct_absorption_percent": 0.0}, "structure": {"cell": {"a": 12.823, "b": 8.033, "c": 8.751, "beta": 128.96}, "sites": [["Ra", "4e", 0, 0.1299, 0.25], ["I", "8f", 0.18, 0.4717, 0.686], ["O", "8f", 0.0809, 0.3401, 0.0763], ["O", "8f", 0.1527, 0.0603, 0.6578], ["O", "8f", 0.1823, 0.4041, 0.4904]], "relaxed_in": "r²SCAN", "starting_structure": "a guess, made by putting other elements into another crystal's structure, with its cell estimated from like compounds, by learned potentials and a fit to DFT's volumes"}, "ground_state": {"method": "r²SCAN", "program": "dft", "energy_above_hull_meV_per_atom": 0, "magnetic_order": "none"}, "notes_on_the_results": {"notes": ["Every transition is moved up by 0.91 eV, which makes the least direct gap 5.18 eV, as in HSE06. The band gap in HSE06 is 5.09 eV, and without phonons nothing is absorbed between the two.", "The transition across r²SCAN's least direct gap, at a point near k = (0.52, 0.28, −0.02), is weak: its Kane energy 2|p|²/m is 0.90 eV, as a mean over polarisations. The first transition at that point whose mean Kane energy is 1 eV or more lies 0.52 eV higher. But absorption is strong just above that gap, so the transition across the least direct gap doesn't describe the edge.", "Some polarisation reaches 1 per μm at 5.18 eV, and at 5.37 eV all of them do, a spread of 0.20 eV. The first polarisation lies at 18° from c and the last along b, 90° apart.", "Up to 12 eV, the mean ε₂, smoothed by 0.1 eV, has peaks of 4.5 at 6.4 eV and 4.1 at 8.1 eV.", "Spin–orbit coupling, which is left out, narrows the least direct gap by 0.06 eV, and may move the onsets by as much.", "The onsets share the error of HSE06's gap. In our tests on crystals other than halides to which it gave 4 to 6 eV, HSE06 missed 14 measured band gaps by 0.4 eV on average, nearly always too narrow, and 28 edges of absorption by as much, either way."]}, "run_times": {"this_property": ["HSE06 single point with band energies (18 atoms, 16 k-points, bands at 5 k-points): 18 s on 32 vCPUs (Intel Xeon).", "r²SCAN single point with independent-particle optics, 2 runs (18 atoms, 48 k-points): 49 s (1 k-point for the optics, 47 empty bands) and 18 min (78 empty bands, k·p interpolation between the k-points) on 4 vCPUs (Intel Xeon).", "Together these used 86 vCPU-minutes."]}}